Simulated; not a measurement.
{"formula": "PdPt2Be3", "space_group": "P-3m1", "property": "optical response and colour of a metal", "method": {"name": "r²SCAN", "program": "dft", "known_error": "In our tests on 21 metals, its reflectance near 633 nm missed the measured one by 4 percentage points in the median, but by 19 to 28 in copper, TiN and AuAl₂, and in an earlier test by 38 in VN."}, "notes": ["The spectrum is that of independent particles, without local fields or spin–orbit coupling. The free electrons' damping isn't calculated, but taken as 0.1 eV. The transitions between bands are smeared by 0.1 eV, and their lifetimes, which would smooth peaks and dips, are left out.", "A reflectance is a flat surface's at normal incidence, and the colour is that of its mirror reflection in daylight. They and ε are means over polarisations. The film is free-standing and has that mean ε, and the sunlight is AM1.5G. The sphere is far smaller than the wavelength, and a value for a range is a mean over photon energy.", "The lowest plasmon is taken as the first energy at which ε₁ rises through zero with an ε₂ under 2, or under 5 if that zero is sharp. The strongest peak of energy loss can lie far higher. Over 8 eV ε₁ often grazes zero, so the plasmon can be many eV wide, and another zero could have counted. Its energy hasn't been tested against measurement."], "structure": {"cell": {"a": 3.992, "c": 4.897}, "sites": [["Pd", "1a", 0, 0, 0], ["Pt", "2d", "1/3", "2/3", 0.3324], ["Be", "1b", 0, 0, 0.5], ["Be", "2d", "1/3", "2/3", 0.831]], "relaxed_in": "r²SCAN", "starting_structure": "a guess, made by putting other elements into another crystal's structure, and relaxing or resizing it with learned potentials"}, "values": {"unscreened_plasma_energy_of_free_electrons_eV": 6.71, "least_unscreened_plasma_energy_over_polarisations_eV": 6.62, "polarisation_of_plasmon_and_onset": "none, as they are those of the mean ε", "lowest_plasmon_eV": 22.83, "interband_onset_eV": null, "reflectance_percent": {"450 nm": 46, "550 nm": 51, "633 nm": 56, "650 nm": 57}, "permittivity_at_633_nm": {"ε1": -5.0, "ε2": 13}, "interband_ε2": {"0.5 eV": 53, "0.75 eV": 26, "1 eV": 18, "1.25 eV": 14, "1.5 eV": 14, "2 eV": 12, "3 eV": 11, "5 eV": 6.2}, "plasmonic_quality_−ε1/ε2_at_633_nm": 0.38, "colour_CIELAB": {"L*": 77, "a*": 2, "b*": 6, "C*": 6}, "sunlight_absorbed_by_an_opaque_piece_percent": 35, "daylight_through_a_10_nm_film_percent": 34, "width_of_hyperbolic_range_eV": 0.0, "absorption_of_a_small_sphere_in_water_um2_per_um3": {"400 to 700 nm": 21, "700 to 1350 nm": 5.8}, "mean_interband_ε2_from_800_to_2500_nm": 22}, "ground_state": {"method": "r²SCAN", "program": "dft", "energy_above_hull_meV_per_atom": 2, "magnetic_order": "none"}, "notes_on_the_results": {"notes": ["The free electrons' plasma energy is 6.71 eV (6.8 across c and 6.6 along c). The mean ε₁ first rises through zero at 4.55 eV, but with an ε₂ of 6.5 that is too damped to count as a plasmon. The lowest zero that is sharp, or has little loss, is the plasmon at 22.83 eV.", "The mean ε₂ of the transitions between bands is already over 1 at 0.3 eV, the lowest energy that is looked at, so no onset is given. A clear window, in which it stays under 1 just above the plasmon, is looked for only where the plasmon lies under 5 eV.", "The absorption of a small sphere of it in water has no strong, clear peak between 0.5 and 5 eV, but rises to 58 μm² per μm³ by 5 eV. The sphere's plasmon needs ε₁ near −3.5 and a small ε₂.", "From 4.52 eV to 4.64 eV, ε₁ is negative for one polarisation and positive for another. But to count as hyperbolic it has to be larger in size than ε₂ in both, and no such range is 0.05 eV wide. Within that stretch it comes nearest at 4.57 eV, where ε is 0.15 + 6.4i across c and −0.16 + 6.5i along c."]}, "run_times": {"this_property": ["r²SCAN single point with independent-particle optics (6 atoms, 972 k-points, 69 bands, k·p interpolation between the k-points): 58 s on 4 vCPUs (Intel Xeon)."]}}